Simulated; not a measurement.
{"material": "amorphous Si₀.₉Be₀.₁O₁.₉ on Si", "family": "amorphous insulators on silicon, germanium and other cubic channels", "design": {"channel": "Si", "host": "Si", "guest": "Be", "share": 0.1, "nitrogen": 0}, "what": "one periodic stack of amorphous Si₀.₉Be₀.₁O₁.₉ and Si(001), with two interfaces", "formula": "Be4O100Si128", "method": "A stack is periodic, with two abrupt interfaces on Si(001), and has no native oxide, interlayer, hydrogen or fixed charge. The insulator has just enough extra anions to take the electrons of the faces' cut bonds. The insulator was melted and quenched between the faces by the learned potential PET-MAD, with every mass set to 25 u, under restraints that keep the channel whole, its back bonds free of anions, the anions apart and the film unpolarised. Then r²SCAN relaxed it for up to about eight steps at one k-point, with the channel's inner planes held, and lined up the two sides by the potentials at their atoms. The insulator's edges are medians over 6 cells of the glass alone, which PET-MAD quenched and r²SCAN relaxed. They are from PBE0 with 1/ε∞ of exact exchange, in one snapshot of PET-MAD's zero-point and 300 K vibrations. The channel's edges are HSE06's at r²SCAN's lattice, with the valence edge raised as spin–orbit coupling raises r²SCAN's. The code is our DFT code, but for the channel's lattice and spin–orbit shift and the glass's ε∞, which are VASP's.", "check_against_measurements": {"summary": "This method failed its check, against internal photoemission from one group on 12 channels and photoemission from seven groups on silicon. Between channels, a change in the insulator's conduction edge over the channel's valence edge was 0.68 eV off (root mean square), where 0.5 was allowed and predicting no change gives 0.70. A change of insulator was 0.69 eV off for electrons, against 0.64, and 0.87 for holes, against 0.92. Without silica, both were about twice as far off as predicting no change. Against internal photoemission, the conduction edges of insulators other than silica lay 0.5 eV too low on silicon, on average, and 0.5 eV too high on germanium. Barriers for holes were 0.7 eV too high on average, and Al₂O₃'s and HfO₂'s on silicon 0.9 to 2.3 eV too high. Nine of the alloy channels weren't compared, SiGe among them. The channel's gap, which the barrier for electrons subtracts, is unchecked, as are the density, the permittivity and the bonds.", "properties": {}}, "caveats": ["The potential feels no long-range field, and it sets where the ions near the interface end up, and so the interface's dipole. Melting eight pairs again in r²SCAN moved their mean barriers by up to 0.7 eV, and the standard errors leave that out.", "A stack has a gap if r²SCAN gives it over 0.3 eV at its one k-point. The others are averaged in, and the mean is unsound if they are the majority.", "By our own rule, a cell is partly crystallised if its cations' strongest Bragg peak is over half a perfect crystal's. Glassy ones have 0.15 to 0.4 of it, and some lie between.", "The hybrid's gaps of these glasses can miss those of real films by about 2 eV either way. Silica's is 9.9 eV against a measured 8.9 (Afanas'ev and Stesmans, 2000)."], "against_photoemission": "This very pair wasn't compared. In the check's SiO₂ on Si, the insulator's conduction edge over the channel's valence edge is 0.11 eV below the median of 3 series of measurements (whose values span 0.2 eV), and the barrier for holes is 1.13 eV above the median of 5 series of measurements (whose values span 0.5 eV). This design may miss by another amount.", "this_stack": {"electron_barrier_ev": 4.31, "hole_barrier_ev": 4.091, "r2scan_gap_at_one_k_point_ev": 0.099}, "mean_of_all_stacks": {"electron_barrier_ev": 3.124, "hole_barrier_ev": 5.275, "percent_with_a_gap": 60.0}, "partly_crystallised": false, "strongest_bragg_peak_of_the_cations": 0.297, "mean_atom_of_the_channel_faces": {"bonds_to_insulator_anions": 2.0, "bonds_to_insulator_cations": 0.0, "bonds_along_the_face": 0.0, "share_with_under_four_bonds": 0.0}, "largest_force_left_ev_angstrom": 0.082, "quench_ps": 13.8, "structure_from_learned_potential": {"lattice_angstrom": [[10.88, 0.0, 0.0], [0.0, 10.88, 0.0], [0.0, 0.0, 32.59]], "sites_fractional": [["Si", 0.0192, 0.0326, 0.417], ["Si", 0.233, 0.2297, 0.4113], ["Si", 0.0264, 0.5052, 0.4164], ["Si", 0.2262, 0.714, 0.4144], ["Si", 0.5242, 0.0112, 0.4201], ["Si", 0.7231, 0.2261, 0.42], ["Si", 0.5169, 0.5225, 0.4201], ["Si", 0.7348, 0.7208, 0.4242], ["Si", 0.1271, 0.372, 0.3711], ["Si", 0.3819, 0.1167, 0.376], ["Si", 0.1186, 0.8715, 0.3785], ["Si", 0.3759, 0.6189, 0.3739], ["Si", 0.6197, 0.3724, 0.3786], ["Si", 0.8711, 0.1296, 0.3757], ["Si", 0.6325, 0.8681, 0.3794], ["Si", 0.8744, 0.6172, 0.3791], ["Si", 0.9953, 0.2497, 0.3326], ["Si", 0.2488, 0.9941, 0.3354], ["Si", 0.9945, 0.7479, 0.3356], ["Si", 0.2526, 0.498, 0.3319], ["Si", 0.4984, 0.25, 0.3345], ["Si", 0.7504, 0.9969, 0.3352], ["Si", 0.5014, 0.752, 0.3351], ["Si", 0.7485, 0.4956, 0.3358], ["Si", 0.125, 0.125, 0.2921], ["Si", 0.375, 0.375, 0.2921], ["Si", 0.125, 0.625, 0.2921], ["Si", 0.375, 0.875, 0.2921], ["Si", 0.625, 0.125, 0.2921], ["Si", 0.875, 0.375, 0.2921], ["Si", 0.625, 0.625, 0.2921], ["Si", 0.875, 0.875, 0.2921], ["Si", 0.0, 0.0, 0.2504], ["Si", 0.25, 0.25, 0.2504], ["Si", 0.0, 0.5, 0.2504], ["Si", 0.25, 0.75, 0.2504], ["Si", 0.5, 0.0, 0.2504], ["Si", 0.75, 0.25, 0.2504], ["Si", 0.5, 0.5, 0.2504], ["Si", 0.75, 0.75, 0.2504], ["Si", 0.125, 0.375, 0.2086], ["Si", 0.375, 0.125, 0.2086], ["Si", 0.125, 0.875, 0.2086], ["Si", 0.375, 0.625, 0.2086], ["Si", 0.625, 0.375, 0.2086], ["Si", 0.875, 0.125, 0.2086], ["Si", 0.625, 0.875, 0.2086], ["Si", 0.875, 0.625, 0.2086], ["Si", 0.0, 0.25, 0.1669], ["Si", 0.25, 0.0, 0.1669], ["Si", 0.0, 0.75, 0.1669], ["Si", 0.25, 0.5, 0.1669], ["Si", 0.5, 0.25, 0.1669], ["Si", 0.75, 0.0, 0.1669], ["Si", 0.5, 0.75, 0.1669], ["Si", 0.75, 0.5, 0.1669], ["Si", 0.125, 0.125, 0.1252], ["Si", 0.375, 0.375, 0.1252], ["Si", 0.125, 0.625, 0.1252], ["Si", 0.375, 0.875, 0.1252], ["Si", 0.625, 0.125, 0.1252], ["Si", 0.875, 0.375, 0.1252], ["Si", 0.625, 0.625, 0.1252], ["Si", 0.875, 0.875, 0.1252], ["Si", 0.9995, 0.0011, 0.0849], ["Si", 0.253, 0.247, 0.0844], ["Si", 0.9985, 0.5026, 0.0834], ["Si", 0.2514, 0.7489, 0.0821], ["Si", 0.5008, 0.0002, 0.0827], ["Si", 0.7461, 0.2543, 0.0826], ["Si", 0.4991, 0.5052, 0.0821], ["Si", 0.7489, 0.7496, 0.0849], ["Si", 0.1264, 0.3743, 0.045], ["Si", 0.381, 0.1279, 0.0407], ["Si", 0.1271, 0.8802, 0.0432], ["Si", 0.3766, 0.6299, 0.0374], ["Si", 0.6291, 0.3862, 0.0396], ["Si", 0.873, 0.1256, 0.044], ["Si", 0.6262, 0.8718, 0.0427], ["Si", 0.8742, 0.6312, 0.0425], ["Si", 0.0159, 0.2341, 0.0045], ["Si", 0.2293, 0.0262, 0.0016], ["Si", 0.9816, 0.7766, 0.003], ["Si", 0.2692, 0.4714, 0.0023], ["Si", 0.485, 0.2775, 0.0003], ["Si", 0.7732, 0.9765, 0.0037], ["Si", 0.5237, 0.7412, 0.9955], ["Si", 0.7339, 0.5355, 0.9971], ["O", 0.1515, 0.6992, 0.7621], ["O", 0.1929, 0.3358, 0.7557], ["O", 0.8721, 0.4173, 0.5244], ["O", 0.2555, 0.9857, 0.9558], ["O", 0.5891, 0.0566, 0.5325], ["O", 0.9011, 0.6259, 0.8087], ["O", 0.6293, 0.3253, 0.8564], ["O", 0.799, 0.5008, 0.9544], ["O", 0.931, 0.2016, 0.8791], ["O", 0.4561, 0.3425, 0.6389], ["O", 0.9663, 0.2726, 0.9603], ["Si", 0.233, 0.0142, 0.5399], ["Si", 0.2484, 0.0219, 0.6295], ["O", 0.2965, 0.1627, 0.6233], ["O", 0.7031, 0.9966, 0.6015], ["Si", 0.2323, 0.4848, 0.5589], ["O", 0.7373, 0.4556, 0.8001], ["Si", 0.8779, 0.4947, 0.7868], ["O", 0.4909, 0.867, 0.8046], ["O", 0.6281, 0.1146, 0.433], ["O", 0.4996, 0.0332, 0.9213], ["O", 0.8802, 0.4959, 0.7375], ["O", 0.6991, 0.7467, 0.8211], ["O", 0.1431, 0.8068, 0.8446], ["O", 0.5199, 0.2573, 0.5696], ["Si", 0.7673, 0.2594, 0.8669], ["O", 0.1904, 0.511, 0.9626], ["Si", 0.7571, 0.5188, 0.6234], ["Si", 0.7158, 0.9956, 0.551], ["O", 0.115, 0.0231, 0.6515], ["O", 0.4255, 0.1011, 0.793], ["O", 0.9719, 0.2079, 0.4954], ["Si", 0.4983, 0.2029, 0.7652], ["Si", 0.2594, 0.7538, 0.8691], ["O", 0.4858, 0.8065, 0.9527], ["O", 0.3144, 0.757, 0.451], ["O", 0.7827, 0.4546, 0.6666], ["O", 0.5219, 0.3357, 0.784], ["O", 0.21, 0.6701, 0.9066], ["O", 0.5497, 0.8127, 0.6698], ["Si", 0.9019, 0.3303, 0.4851], ["Si", 0.2614, 0.2523, 0.7218], ["O", 0.951, 0.0104, 0.4593], ["O", 0.4663, 0.9556, 0.7302], ["O", 0.1339, 0.2416, 0.8283], ["O", 0.7949, 0.0604, 0.6745], ["O", 0.2448, 0.3277, 0.6775], ["O", 0.4503, 0.7677, 0.5179], ["O", 0.6764, 0.2264, 0.63], ["O", 0.9603, 0.8904, 0.519], ["Si", 0.4731, 0.9397, 0.6815], ["O", 0.3373, 0.6724, 0.838], ["Si", 0.3777, 0.8448, 0.4852], ["Si", 0.4849, 0.1631, 0.5332], ["O", 0.2151, 0.553, 0.6964], ["O", 0.6246, 0.6336, 0.986], ["O", 0.9795, 0.4235, 0.4545], ["Si", 0.4762, 0.8893, 0.9107], ["O", 0.2407, 0.9548, 0.5858], ["O", 0.4631, 0.9455, 0.4598], ["Be", 0.41, 0.6972, 0.5559], ["O", 0.0393, 0.0206, 0.8365], ["Si", 0.6176, 0.8668, 0.8303], ["Si", 0.1107, 0.606, 0.9354], ["Si", 0.2606, 0.634, 0.7328], ["O", 0.2804, 0.3039, 0.4509], ["O", 0.7004, 0.0327, 0.9652], ["O", 0.6942, 0.9876, 0.8168], ["Si", 0.6171, 0.116, 0.9345], ["Si", 0.1969, 0.8351, 0.7462], ["O", 0.3047, 0.6093, 0.5623], ["O", 0.018, 0.4088, 0.676], ["O", 0.0053, 0.5305, 0.9116], ["O", 0.1925, 0.123, 0.719], ["O", 0.2952, 0.4021, 0.5222], ["Si", 0.4121, 0.96, 0.7766], ["Si", 0.5757, 0.318, 0.6101], ["Si", 0.8567, 0.5112, 0.9083], ["Si", 0.363, 0.549, 0.8124], ["O", 0.0992, 0.069, 0.5326], ["O", 0.0845, 0.5067, 0.5516], ["Be", 0.1558, 0.013, 0.9235], ["O", 0.8569, 0.2656, 0.7125], ["O", 0.0012, 0.4164, 0.8005], ["Si", 0.6858, 0.0826, 0.642], ["Si", 0.3131, 0.3071, 0.6319], ["O", 0.0618, 0.9191, 0.9097], ["Si", 0.603, 0.4105, 0.8175], ["O", 0.4506, 0.4714, 0.4615], ["O", 0.6223, 0.6228, 0.4339], ["O", 0.8003, 0.6284, 0.8842], ["O", 0.269, 0.9228, 0.7783], ["Si", 0.7424, 0.0997, 0.7884], ["O", 0.5574, 0.2303, 0.9599], ["Si", 0.937, 0.5293, 0.5494], ["Si", 0.0795, 0.0419, 0.6996], ["O", 0.1353, 0.1247, 0.425], ["Si", 0.8814, 0.1181, 0.7106], ["O", 0.8771, 0.8768, 0.9882], ["O", 0.1253, 0.1463, 0.9041], ["O", 0.261, 0.9157, 0.5045], ["O", 0.3436, 0.9474, 0.6583], ["Si", 0.9641, 0.0511, 0.5094], ["O", 0.8776, 0.5287, 0.5954], ["O", 0.8003, 0.7693, 0.4655], ["O", 0.3471, 0.1119, 0.5385], ["O", 0.0903, 0.9103, 0.7232], ["O", 0.5564, 0.0488, 0.6633], ["O", 0.8964, 0.6594, 0.5293], ["O", 0.1256, 0.6115, 0.4309], ["O", 0.1216, 0.1301, 0.9981], ["Si", 0.0585, 0.1517, 0.8578], ["Be", 0.1467, 0.4456, 0.6816], ["Si", 0.3761, 0.3594, 0.4837], ["O", 0.3049, 0.7714, 0.7167], ["O", 0.5018, 0.5165, 0.8277], ["O", 0.7916, 0.203, 0.8199], ["O", 0.7114, 0.1605, 0.9003], ["O", 0.7041, 0.6586, 0.6338], ["O", 0.0439, 0.7047, 0.9651], ["O", 0.7741, 0.2974, 0.4602], ["Si", 0.1421, 0.3671, 0.8019], ["O", 0.244, 0.3978, 0.6007], ["Si", 0.8269, 0.7052, 0.8422], ["O", 0.9032, 0.8266, 0.8545], ["Si", 0.0335, 0.8919, 0.8625], ["O", 0.6332, 0.1461, 0.7573], ["O", 0.4776, 0.2533, 0.4933], ["Si", 0.8887, 0.4056, 0.6979], ["O", 0.8478, 0.0611, 0.7557], ["O", 0.3614, 0.5702, 0.763], ["Si", 0.8519, 0.7937, 0.5131], ["O", 0.3466, 0.8621, 0.888], ["O", 0.7322, 0.8514, 0.5379], ["O", 0.8279, 0.3892, 0.8838], ["O", 0.4071, 0.2301, 0.7265], ["Be", 0.0009, 0.2137, 0.9209], ["O", 0.832, 0.0747, 0.5354], ["O", 0.6447, 0.447, 0.6011], ["O", 0.4915, 0.7233, 0.5948], ["O", 0.5865, 0.8579, 0.8789], ["O", 0.248, 0.454, 0.8221], ["Si", 0.581, 0.7342, 0.6304], ["O", 0.3748, 0.3732, 0.9872]]}, "structure_after_r2scan": {"lattice_angstrom": [[10.88, 0.0, 0.0], [0.0, 10.88, 0.0], [0.0, 0.0, 32.59]], "sites_fractional": [["Si", 0.0198, 0.0353, 0.4171], ["Si", 0.233, 0.2331, 0.4118], ["Si", 0.027, 0.5074, 0.4163], ["Si", 0.2279, 0.7157, 0.4153], ["Si", 0.5231, 0.0136, 0.4202], ["Si", 0.7213, 0.229, 0.42], ["Si", 0.5173, 0.526, 0.42], ["Si", 0.7354, 0.7235, 0.4236], ["Si", 0.127, 0.374, 0.3709], ["Si", 0.3813, 0.1189, 0.376], ["Si", 0.1202, 0.8733, 0.3787], ["Si", 0.3769, 0.6216, 0.3735], ["Si", 0.619, 0.3747, 0.3779], ["Si", 0.8702, 0.1315, 0.3756], ["Si", 0.6322, 0.8705, 0.3791], ["Si", 0.8752, 0.6197, 0.3786], ["Si", 0.9959, 0.2502, 0.333], ["Si", 0.2493, 0.9953, 0.3357], ["Si", 0.9963, 0.7493, 0.3359], ["Si", 0.2533, 0.4992, 0.3322], ["Si", 0.4985, 0.2504, 0.3346], ["Si", 0.7507, 0.9979, 0.3353], ["Si", 0.5025, 0.7533, 0.3351], ["Si", 0.7494, 0.497, 0.336], ["Si", 0.125, 0.125, 0.2921], ["Si", 0.375, 0.375, 0.2921], ["Si", 0.125, 0.625, 0.2921], ["Si", 0.375, 0.875, 0.2921], ["Si", 0.625, 0.125, 0.2921], ["Si", 0.875, 0.375, 0.2921], ["Si", 0.625, 0.625, 0.2921], ["Si", 0.875, 0.875, 0.2921], ["Si", 0.0, 0.0, 0.2504], ["Si", 0.25, 0.25, 0.2504], ["Si", 0.0, 0.5, 0.2504], ["Si", 0.25, 0.75, 0.2504], ["Si", 0.5, 0.0, 0.2504], ["Si", 0.75, 0.25, 0.2504], ["Si", 0.5, 0.5, 0.2504], ["Si", 0.75, 0.75, 0.2504], ["Si", 0.125, 0.375, 0.2086], ["Si", 0.375, 0.125, 0.2086], ["Si", 0.125, 0.875, 0.2086], ["Si", 0.375, 0.625, 0.2086], ["Si", 0.625, 0.375, 0.2086], ["Si", 0.875, 0.125, 0.2086], ["Si", 0.625, 0.875, 0.2086], ["Si", 0.875, 0.625, 0.2086], ["Si", 0.0, 0.25, 0.1669], ["Si", 0.25, 0.0, 0.1669], ["Si", 0.0, 0.75, 0.1669], ["Si", 0.25, 0.5, 0.1669], ["Si", 0.5, 0.25, 0.1669], ["Si", 0.75, 0.0, 0.1669], ["Si", 0.5, 0.75, 0.1669], ["Si", 0.75, 0.5, 0.1669], ["Si", 0.125, 0.125, 0.1252], ["Si", 0.375, 0.375, 0.1252], ["Si", 0.125, 0.625, 0.1252], ["Si", 0.375, 0.875, 0.1252], ["Si", 0.625, 0.125, 0.1252], ["Si", 0.875, 0.375, 0.1252], ["Si", 0.625, 0.625, 0.1252], ["Si", 0.875, 0.875, 0.1252], ["Si", 0.9996, 0.0008, 0.0847], ["Si", 0.2524, 0.2471, 0.0842], ["Si", 0.9989, 0.5021, 0.0834], ["Si", 0.2511, 0.7487, 0.0821], ["Si", 0.5005, 0.0004, 0.0827], ["Si", 0.7463, 0.2538, 0.0827], ["Si", 0.4992, 0.5051, 0.082], ["Si", 0.7486, 0.7494, 0.0848], ["Si", 0.1253, 0.3738, 0.0443], ["Si", 0.3801, 0.1273, 0.0402], ["Si", 0.1263, 0.8786, 0.0427], ["Si", 0.3757, 0.6296, 0.037], ["Si", 0.6287, 0.3847, 0.0394], ["Si", 0.8722, 0.125, 0.0436], ["Si", 0.6252, 0.8718, 0.0425], ["Si", 0.8739, 0.6298, 0.0423], ["Si", 0.0155, 0.2325, 0.0041], ["Si", 0.2281, 0.0251, 0.0014], ["Si", 0.9802, 0.7754, 0.0028], ["Si", 0.2691, 0.4704, 0.002], ["Si", 0.4843, 0.2771, 0.0001], ["Si", 0.773, 0.9751, 0.0037], ["Si", 0.524, 0.7398, 0.9956], ["Si", 0.7325, 0.5346, 0.9976], ["O", 0.1542, 0.6943, 0.7594], ["O", 0.1903, 0.3349, 0.7545], ["O", 0.8695, 0.4216, 0.5237], ["O", 0.2549, 0.9849, 0.9555], ["O", 0.5838, 0.0607, 0.5315], ["O", 0.8991, 0.6223, 0.8093], ["O", 0.626, 0.3172, 0.8553], ["O", 0.7971, 0.4977, 0.9548], ["O", 0.93, 0.2036, 0.8785], ["O", 0.4528, 0.3452, 0.6389], ["O", 0.9653, 0.271, 0.9599], ["Si", 0.2287, 0.0213, 0.5383], ["Si", 0.2496, 0.0231, 0.6275], ["O", 0.2974, 0.1637, 0.6212], ["O", 0.7023, 0.0017, 0.6], ["Si", 0.2289, 0.4892, 0.5591], ["O", 0.7342, 0.453, 0.8003], ["Si", 0.8743, 0.4923, 0.787], ["O", 0.49, 0.8656, 0.803], ["O", 0.6265, 0.1177, 0.4328], ["O", 0.4993, 0.0312, 0.9209], ["O", 0.8733, 0.496, 0.7376], ["O", 0.698, 0.7445, 0.8207], ["O", 0.1428, 0.8077, 0.8439], ["O", 0.5152, 0.2604, 0.5696], ["Si", 0.7659, 0.2563, 0.8665], ["O", 0.1893, 0.5103, 0.9626], ["Si", 0.7559, 0.5176, 0.6236], ["Si", 0.711, 0.0, 0.5498], ["O", 0.1159, 0.0246, 0.6495], ["O", 0.4239, 0.1006, 0.7924], ["O", 0.9682, 0.2109, 0.4939], ["Si", 0.4968, 0.2021, 0.7645], ["Si", 0.2573, 0.752, 0.8689], ["O", 0.4865, 0.8045, 0.9524], ["O", 0.3151, 0.7561, 0.4523], ["O", 0.7841, 0.4491, 0.6658], ["O", 0.5193, 0.3351, 0.7831], ["O", 0.2052, 0.667, 0.9055], ["O", 0.5476, 0.8119, 0.6705], ["Si", 0.8997, 0.3347, 0.4847], ["Si", 0.2595, 0.2507, 0.721], ["O", 0.9498, 0.0126, 0.4589], ["O", 0.4622, 0.9601, 0.7292], ["O", 0.1314, 0.2389, 0.827], ["O", 0.7982, 0.0647, 0.6725], ["O", 0.2401, 0.3239, 0.6764], ["O", 0.4383, 0.7829, 0.5214], ["O", 0.673, 0.2286, 0.6297], ["O", 0.9567, 0.8949, 0.5191], ["Si", 0.4721, 0.9404, 0.6809], ["O", 0.3348, 0.6707, 0.8375], ["Si", 0.3717, 0.8519, 0.4857], ["Si", 0.4814, 0.1688, 0.5326], ["O", 0.234, 0.5506, 0.6942], ["O", 0.6246, 0.6328, 0.9854], ["O", 0.979, 0.4268, 0.4542], ["Si", 0.4756, 0.8874, 0.9104], ["O", 0.2426, 0.9577, 0.5833], ["O", 0.4615, 0.9469, 0.4593], ["Be", 0.4029, 0.7047, 0.5584], ["O", 0.0353, 0.0193, 0.8361], ["Si", 0.6163, 0.8651, 0.8292], ["Si", 0.1077, 0.6036, 0.9353], ["Si", 0.269, 0.6323, 0.7318], ["O", 0.2796, 0.3093, 0.4507], ["O", 0.6998, 0.0317, 0.9653], ["O", 0.6941, 0.9844, 0.8149], ["Si", 0.6164, 0.1142, 0.9345], ["Si", 0.1985, 0.8315, 0.7446], ["O", 0.2987, 0.6147, 0.5637], ["O", 0.0211, 0.4282, 0.6763], ["O", 0.0023, 0.527, 0.9116], ["O", 0.1914, 0.121, 0.7182], ["O", 0.2939, 0.4108, 0.5217], ["Si", 0.41, 0.9596, 0.7759], ["Si", 0.5723, 0.3201, 0.6102], ["Si", 0.8534, 0.5088, 0.9086], ["Si", 0.3618, 0.5467, 0.8127], ["O", 0.0931, 0.0747, 0.5335], ["O", 0.0813, 0.5096, 0.551], ["Be", 0.1552, 0.0127, 0.9233], ["O", 0.8727, 0.2664, 0.711], ["O", 0.9985, 0.4133, 0.7992], ["Si", 0.6857, 0.0849, 0.6411], ["Si", 0.3106, 0.3077, 0.6312], ["O", 0.0614, 0.9188, 0.9093], ["Si", 0.6001, 0.4069, 0.8176], ["O", 0.4491, 0.4776, 0.461], ["O", 0.6237, 0.6251, 0.4332], ["O", 0.7977, 0.6268, 0.8846], ["O", 0.2667, 0.9213, 0.7771], ["Si", 0.742, 0.0985, 0.7875], ["O", 0.5566, 0.2289, 0.9596], ["Si", 0.9341, 0.5332, 0.5492], ["Si", 0.0812, 0.0383, 0.6981], ["O", 0.1345, 0.1287, 0.4249], ["Si", 0.8845, 0.1179, 0.7094], ["O", 0.8766, 0.876, 0.9877], ["O", 0.124, 0.1454, 0.9033], ["O", 0.2524, 0.9284, 0.5006], ["O", 0.3445, 0.9485, 0.6563], ["Si", 0.96, 0.055, 0.5093], ["O", 0.8743, 0.5319, 0.5949], ["O", 0.8006, 0.7727, 0.4648], ["O", 0.342, 0.1197, 0.536], ["O", 0.0928, 0.905, 0.7204], ["O", 0.5584, 0.0474, 0.6628], ["O", 0.8936, 0.6634, 0.5289], ["O", 0.1273, 0.6125, 0.4304], ["O", 0.121, 0.1291, 0.9971], ["Si", 0.0563, 0.1506, 0.8572], ["Be", 0.1529, 0.4494, 0.6814], ["Si", 0.375, 0.366, 0.4837], ["O", 0.3107, 0.7711, 0.7161], ["O", 0.4985, 0.5113, 0.8291], ["O", 0.7919, 0.2, 0.8194], ["O", 0.7109, 0.1572, 0.9], ["O", 0.7021, 0.6559, 0.6354], ["O", 0.0412, 0.7035, 0.9646], ["O", 0.7714, 0.3037, 0.4594], ["Si", 0.1395, 0.3651, 0.8009], ["O", 0.2411, 0.3981, 0.5999], ["Si", 0.8248, 0.7029, 0.8426], ["O", 0.9025, 0.8236, 0.8546], ["Si", 0.032, 0.8905, 0.8624], ["O", 0.6324, 0.1459, 0.7566], ["O", 0.4775, 0.2607, 0.4929], ["Si", 0.8924, 0.4097, 0.6976], ["O", 0.8479, 0.0626, 0.7544], ["O", 0.3661, 0.5699, 0.7634], ["Si", 0.8489, 0.7976, 0.5129], ["O", 0.3457, 0.8588, 0.888], ["O", 0.7274, 0.8562, 0.5362], ["O", 0.8213, 0.3887, 0.8834], ["O", 0.4052, 0.2289, 0.7256], ["Be", 0.0013, 0.2146, 0.9202], ["O", 0.826, 0.0796, 0.5334], ["O", 0.6425, 0.4482, 0.6009], ["O", 0.4914, 0.7202, 0.5957], ["O", 0.5846, 0.8576, 0.8778], ["O", 0.2454, 0.4522, 0.821], ["Si", 0.5784, 0.7302, 0.6319], ["O", 0.3747, 0.3728, 0.9865]]}, "definitions": "The barrier for holes is the channel's valence edge less the insulator's, and that for electrons is the insulator's conduction edge less the channel's. By our own rule, the glass's valence edge passes over one filled level for every 20 anions, which in oxides usually puts it 0.2 to 0.7 eV under the highest, and with nitrogen can put it further. Its conduction edge passes over up to as many empty levels that are spread over fewer than ten atoms.", "run_times": ["r²SCAN and HSE06 on the channel's crystal in our DFT code (8 atoms): 26 s on 16 vCPUs (Intel Xeon).", "melt, quench and vibrations of the glass with PET-MAD, 6 runs (116 atoms): 2,391 to 2,605 s each on 4 vCPUs (AMD EPYC).", "r²SCAN relaxation of the glass in our DFT code, 6 runs (116 atoms): 122 to 390 s each on 16 vCPUs (AMD EPYC, Intel Xeon).", "levels of the glass in our DFT code, once with HSE06 and twice with dielectric-dependent PBE0, 6 runs (116 atoms): 245 to 318 s each on 16 vCPUs (AMD EPYC, Intel Xeon).", "melt and quench of the insulator on the channel with PET-MAD, 10 runs (232 atoms): 1,184 to 1,641 s each on 16 vCPUs (AMD EPYC).", "r²SCAN relaxation of the stack in our DFT code, 10 runs (232 atoms): 97 to 376 s each on 16 vCPUs (AMD EPYC, Intel Xeon)."]}